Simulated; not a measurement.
{"formula": "C2H6SeSCl2", "space_group": "P2_1", "property": "effective masses", "method": {"name": "r²SCAN+rVV10 without spin–orbit coupling or phonons, as the bare bands' conductivity masses, averaged over each edge's carriers at 300 K", "program": "The DFT code and BoltzTraP2 26.3.1"}, "notes": ["A carrier's mass is the harmonic mean over directions.", "The distance to the next band is the least at one k-point, among the states within 0.1 eV of the edge.", "Coordinates of k are in the reciprocal axes of the conventional cell.", "The remaining notes are on the crystal's structure and ground state.", "In a crystal of molecules, the gap in r²SCAN+rVV10 was typically 35 to 45% narrower than by G₀W₀ in our tests."], "structure": {"cell": {"a": 6.348, "b": 6.729, "c": 7.856, "beta": 98.71}, "sites": [["C", "2a", 0.1358, 0, 0.3048], ["C", "2a", 0.1945, 0.7226, 0.8683], ["H", "2a", 0.0743, 0.8355, 0.8805], ["H", "2a", 0.1084, 0.8929, 0.2], ["H", "2a", 0.2039, 0.9293, 0.4251], ["H", "2a", 0.203, 0.6116, 0.9702], ["H", "2a", 0.2373, 0.1225, 0.2757], ["H", "2a", 0.3485, 0.7919, 0.8643], ["Se", "2a", 0.3326, 0.3467, 0.6511], ["S", "2a", 0.1122, 0.6097, 0.6631], ["Cl", "2a", 0.2687, 0.226, 0.9187], ["Cl", "2a", 0.3868, 0.4828, 0.3614]], "relaxed_in": "r²SCAN+rVV10", "starting_structure": "a measured one from the Crystallography Open Database"}, "values": {"electron_mass_mₑ": 4.2, "electron_masses_by_direction_mₑ": {"along [10−1]": 3.1, "along b": 4.2, "at 13° from [101]": 6.7}, "electron_density_of_states_mass_mₑ": 11, "effective_density_of_conduction_states_at_300_K_per_cm3": 9.7e+20, "conduction_bottom_at": "near k = (0.28, 0.39, 0.39)", "distance_to_the_next_conduction_band_eV": 0.0, "hole_mass_mₑ": 6.6, "hole_masses_by_direction_mₑ": {"along a": 5.1, "along b": 6.2, "normal to the ab plane": 10}, "hole_density_of_states_mass_mₑ": 9.3, "effective_density_of_valence_states_at_300_K_per_cm3": 7.2e+20, "valence_top_at": "near k = (0, 0.19, 0)", "distance_to_the_next_valence_band_eV": 0.0}, "ground_state": {"method": "r²SCAN+rVV10", "program": "dft", "energy_above_hull_meV_per_atom": 43, "magnetic_order": "none"}, "notes_on_the_results": {"on_the_method": {"known_error": "We have no test on crystals of molecules or on bands as narrow as its electrons' and holes', whose masses depend strongly on the functional, and whose real carriers often hop as small polarons."}}, "run_times": {"this_property": ["r²SCAN+rVV10 single point with band energies, 5 runs (24 atoms, 36 k-points): from 13 s (bands at 53 k-points) to 38 s (bands at 320 k-points) on 16 vCPUs (AMD EPYC), summing to 2.0 min.", "r²SCAN+rVV10 single point with band energies (24 atoms, 36 k-points, bands at 2 k-points): 20 s on 4 vCPUs (AMD EPYC).", "BoltzTraP2, band interpolation and Boltzmann transport (24 atoms, 5 bands, 567 irreducible k-points): 6 s on 4 vCPUs (AMD EPYC).", "Together these used 34 vCPU-minutes."]}}